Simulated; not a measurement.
{"formula": "Rb2Hf6O13", "space_group": "C2/m", "property": "spin–orbit splittings at the band edges", "method": {"name": "r²SCAN with spin–orbit coupling", "program": "dft", "known_error": "In our tests on 11 semiconductors with no atom heavier than tellurium, r²SCAN's split-off energies were typically 5% under the measured ones (in Carrier and Wei, arXiv:cond-mat/0403409), while its gaps are usually too narrow, and its spin splittings have had only one test against measurement (Sakano et al., arXiv:1205.3005)."}, "notes": ["The bands, and so the gap, were made self-consistent with spin–orbit coupling, with no atom moved.", "The crystal has an inversion, which with time reversal keeps every level twofold, so no band's spins are split.", "Coordinates of k are in the reciprocal axes of the conventional cell.", "The remaining notes are on the crystal's structure and ground state.", "The gap in r²SCAN is typically 20 to 30% too narrow, by our tests."], "structure": {"cell": {"a": 16.953, "b": 3.996, "c": 9.759, "beta": 99.25}, "sites": [["Rb", "4i", 0.4562, 0, 0.252], ["Hf", "4i", 0.1129, 0, 0.0934], ["Hf", "4i", 0.1714, 0, 0.4349], ["Hf", "4i", 0.2322, 0, 0.7773], ["O", "2a", 0, 0, 0], ["O", "4i", 0.0784, 0, 0.2903], ["O", "4i", 0.1382, 0, 0.6188], ["O", "4i", 0.165, 0, 0.9182], ["O", "4i", 0.2363, 0, 0.2436], ["O", "4i", 0.2934, 0, 0.5724], ["O", "4i", 0.3548, 0, 0.8823]], "relaxed_in": "r²SCAN", "starting_structure": "a guess, made by putting other elements into another crystal's structure, and relaxing or resizing it with learned potentials"}, "values": {"r²SCAN_gap_without_the_coupling_eV": 5.17, "r²SCAN_gap_with_the_coupling_eV": 5.17, "valence_top_at": "zone-boundary point k = (0.5, 0.5, 0)", "conduction_bottom_at": "Γ", "valence_spin_splitting_meV": 0, "valence_spin_splitting_coefficient_α_eV_Å": 0, "conduction_spin_splitting_meV": 0, "conduction_spin_splitting_coefficient_α_eV_Å": 0}, "ground_state": {"method": "r²SCAN", "program": "dft", "energy_above_hull_meV_per_atom": 11, "magnetic_order": "none"}, "notes_on_the_results": {"notes": ["Without the coupling, neither edge is a threefold level that lies clear of the other bands, so no split-off energy is given."]}, "run_times": {"this_property": ["r²SCAN+SOC single point with band energies (21 atoms, 36 k-points, with a search for the band edges over many further k-points): 13 s on 16 vCPUs (AMD EPYC)."]}}